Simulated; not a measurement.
{"formula": "CdS", "space_group": "R3m", "property": "effective masses", "method": {"name": "r²SCAN+rVV10 without spin–orbit coupling or phonons, as the bare bands' conductivity masses, averaged over each edge's carriers at 300 K", "program": "The DFT code and BoltzTraP2 26.3.1", "known_error": "In our tests against HSE06 with spin–orbit coupling, r²SCAN's mean masses were 8% off for the electrons of 12 semiconductors and 13% off for the holes of nine, which were mostly too light."}, "notes": ["A carrier's mass is the harmonic mean over directions.", "The distance to the next band is the least at one k-point, among the states within 0.1 eV of the edge.", "Spin–orbit coupling splits a degenerate valence top, and can make the holes' density-of-states mass lighter.", "The remaining notes are on the crystal's structure and ground state.", "The gap in r²SCAN+rVV10 is typically 20 to 30% too narrow, by our tests."], "values": {"electron_mass_mₑ": 0.16, "electron_density_of_states_mass_mₑ": 0.16, "effective_density_of_conduction_states_at_300_K_per_cm3": 1.6e+18, "conduction_bottom_at": "Γ", "distance_to_the_next_conduction_band_eV": 0.8, "hole_mass_mₑ": 1.2, "hole_masses_by_direction_mₑ": {"in the ab plane": 1.1, "along c": 1.4}, "hole_density_of_states_mass_mₑ": 2.1, "effective_density_of_valence_states_at_300_K_per_cm3": 7.4e+19, "valence_top_at": "Γ", "distance_to_the_next_valence_band_eV": 0.0}, "measured": ["Measured on CdS (wurtzite, P63mc): electron mass 0.21 m_e (300 K).", "Measured on CdS (phase not stated): electron mass 0.204 m_e (300 K, zincblende and wurtzite not distinguished).", "Measured on CdS (phase not stated): electron mass 0.21 m_e (weighted average over directions).", "Measured on CdS (wurtzite, zincblende): hole mass 0.8 m_e (300 K).", "Measured on CdS (wurtzite, P63mc): hole mass 0.7 m_e (in the basal plane, heavy hole).", "Measured on CdS (wurtzite, P63mc): hole mass 0.81 m_e (along c, B valence band).", "Measured on CdS (phase not stated): hole mass 0.8 m_e (weighted average).", "Measured on CdS (wurtzite, P63mc): hole mass 0.7 m_e (in the basal plane, A valence band).", "Measured on CdS (phase not stated): hole mass 0.81 m_e (1.7 K, cyclotron resonance).", "Measured on CdS (phase not stated): hole mass 0.7 m_e (in the basal plane, 4.2 K)."], "structure": {"cell": {"a": 4.139, "c": 60.745}, "sites": [["Cd", "3a", 0, 0, 0], ["Cd", "3a", 0, 0, 0.1111], ["Cd", "3a", 0, 0, 0.2222], ["Cd", "3a", 0, 0, 0.3889], ["Cd", "3a", 0, 0, 0.6111], ["Cd", "3a", 0, 0, 0.8334], ["S", "3a", 0, 0, 0.0417], ["S", "3a", 0, 0, 0.1528], ["S", "3a", 0, 0, 0.2639], ["S", "3a", 0, 0, 0.4307], ["S", "3a", 0, 0, 0.6528], ["S", "3a", 0, 0, 0.8751]], "relaxed_in": "r²SCAN+rVV10", "starting_structure": "a calculated one from the Alexandria database"}, "ground_state": {"method": "r²SCAN+rVV10", "program": "dft", "energy_above_hull_meV_per_atom": 0, "magnetic_order": "none"}, "notes_on_the_results": {"notes": ["Two bands meet at the valence top."]}, "run_times": {"this_property": ["r²SCAN+rVV10 single point with band energies (12 atoms, 49 k-points, bands at 28 k-points): 24 s on 4 vCPUs (AMD EPYC).", "r²SCAN+rVV10 single point with band energies, 5 runs (12 atoms, 49 k-points): from 10 s (bands at 57 k-points) to 31 s (bands at 320 k-points) on 16 vCPUs (AMD EPYC), summing to 1.7 min.", "BoltzTraP2, band interpolation and Boltzmann transport (12 atoms, 10 bands, 282 irreducible k-points): 12 s on 4 vCPUs (Intel Xeon).", "Together these used 30 vCPU-minutes."]}}